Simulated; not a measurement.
{"formula": "NaAg2SnF8", "space_group": "P2/m", "property": "magnetic ground state among collinear orders", "method": {"name": "r²SCAN+rVV10", "program": "dft", "known_error": "On insulators without a U in our tests, it told rightly whether a magnet has a net moment or is an antiferromagnet in 124 of 135, missed measured ordered moments by 0.4 μB on average, and gave an order to 9 of 22 that really have none. Its competing phases and elements may have used any of our builds. Put on one zero, their energies agreed within 0.13 meV per atom in nine of ten, but about one magnetic run in fifty ended in another state."}, "notes": ["The moments are spins alone, and a site's is that within a sphere whose radius is about 0.4 of its atom's shortest bond.", "A label such as F1 counts that element's sites, in the structure's order.", "The values with spin–orbit coupling rest on a further run, with no atom moved and the spins started along c. All the others leave it out."], "caution": "Some of these results are doubtful; see the notes after them.", "structure": {"cell": {"a": 4.796, "b": 7.002, "c": 5.258, "beta": 96.38}, "sites": [["Na", "1a", 0, 0, 0], ["Ag", "2l", 0.5, 0.2464, 0.5], ["Sn", "1b", 0, 0.5, 0], ["F", "2m", 0.3851, 0, 0.2637], ["F", "2n", 0.364, 0.5, 0.2301], ["F", "4o", 0.1212, 0.2929, 0.7858]], "relaxed_in": "r²SCAN+rVV10", "starting_structure": "a calculated one from the Alexandria database"}, "values": {"magnetic_order": "antiferromagnetic", "kind_of_order_is_decided_in_this_method": true, "net_moment_μB_per_formula_unit": 0.0, "site_moments_μB": {"Ag": [0.3, -0.3], "F1": [0.14, -0.14]}, "with_spin_orbit": {"sizes_of_spin_moments_μB": {"Ag": 0.29}}, "without_it_on_the_same_k_points": {"sizes_of_spin_moments_μB": {"Ag": 0.3}}, "list_of_orders": [{"order": "the ground state's order (spins opposed in none of the Ag–Ag pairs at 3.45 Å, all at 3.55 Å, all at 4.80 Å and all at 5.26 Å)", "energy_meV_per_magnetic_atom": -2.1}, {"order": "spins opposed in none of the Ag–Ag pairs at 3.45 Å, all at 3.55 Å, none at 4.80 Å and all at 5.26 Å", "energy_meV_per_magnetic_atom": -2.1}, {"order": "spins opposed in none of the Ag–Ag pairs at 3.45 Å, all at 3.55 Å, all at 4.80 Å and none at 5.26 Å", "energy_meV_per_magnetic_atom": -2.1}, {"order": "spins opposed in none of the Ag–Ag pairs at 3.45 Å, all at 3.55 Å, none at 4.80 Å and none at 5.26 Å", "energy_meV_per_magnetic_atom": -2.0}, {"order": "parallel spins", "energy_meV_per_magnetic_atom": 0}, {"order": "spins opposed in all of the Ag–Ag pairs at 3.45 Å, none at 3.55 Å, all at 4.80 Å and all at 5.26 Å", "energy_meV_per_magnetic_atom": 56}]}, "ground_state": {"method": "r²SCAN+rVV10", "program": "dft", "energy_above_hull_meV_per_atom": 51}, "notes_on_the_results": {"notes": ["By their coarse meshes of k-points, the list's energies can be several meV off.", "The crystal's relaxation moved far from the starting structure.", "Spins are parallel out to 3.45 Å, and opposed in all of the Ag–Ag pairs at 3.55 Å and in all at 4.80 Å. The spins form (1 1 −1) layers 1.7 Å apart, two up and two down.", "This is the lowest state found from 23 collinear starts. The list's distances and energies, per Ag, are from rougher runs with fewer k-points, on the structure relaxed from parallel spins. With the two compared states relaxed and with the full k-points, this state lies 2.2 meV per Ag below parallel spins. The list leaves out further states, from 0.0 up.", "Where a spin is spread over several atoms, as here, the gap in r²SCAN+rVV10 was typically about half of HSE06's in our tests."]}}